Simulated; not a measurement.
{"layers_of": "CO", "formula": "CO", "series": "Only the coverage changes.", "face": "IrAl(110)", "about": "Part of a network of reactions for the thermal atomic layer deposition of IrAl on itself. The slab was cut from the crystal at rev-vdW-DF2's lattice (a = 3.006 Å), and is 6.5 Å thick, with its lowest 50% of atoms held and Al and Ir outermost. In rev-vdW-DF2 it had the lowest surface energy, by only 1 to 3%, of 8 endings of 5 low-index faces that aren't polar, each in its smallest cell, at chemical potentials midway between those of the film's equilibria with its two neighbouring solids. In rev-vdW-DF2's tests of this slab with Cl, CO and an adatom, a finer k-mesh than the energies' moved an energy of adsorption by up to 0.04 eV (2.2%), a wider cell (where the site was the same) by 0.02 eV (1.0%), and more held layers by 0.08 eV (4.1%), where the percentages are of those energies' mean size.", "method": "Plane-wave PAW DFT in our DFT code. rev-vdW-DF2 made the structures and vibrations, from starts that learned potentials proposed, and r²SCAN+rVV10, optB88-vdW and RPBE are single points on those structures. optB88-vdW is close kin to rev-vdW-DF2, so their agreement shows little. RPBE has no dispersion, so it binds large fragments too weakly, to the slab and to each other. A star marks what is adsorbed. Energies are electronic, with no zero-point energy unless they say so. PET-MAD ran with D3 dispersion. The slab is Al32Ir32, with its lowest 32 atoms held, in a cell of 1.02 nm² by 22.5 Å, with a dipole correction. Its k-mesh is 2×2 shifted for structures and 3×3 for energies, which are extrapolated from a Gaussian smearing of 0.2 eV. Each energy had a search for lower electronic states. rev-vdW-DF2's also tested for a magnet, and the other methods have spin only where it found one. Each layer is the lowest that was found with every copy whole and touching the slab, and with no atom of the slab over about 1.8 Å from its site. It has to repeat with the cell, so an order that doesn't fit is missed. Copies may not come within bonding distance, of about 1.25 single bonds, except by metal, Si or B atoms, or as bare P. Nothing here tests a layer against breaking up, or against a compound of the film.", "known_errors": ["Against 9 binding energies of H, O and small molecules on Ru, Rh and Ir, derived from measurements, the mean absolute error was 0.33 eV (29% of the mean size) in rev-vdW-DF2, 0.49 (43%) in r²SCAN+rVV10, 0.33 (29%) in optB88-vdW and 0.29 (25%) in RPBE. In rev-vdW-DF2, all of them were too strong. RPBE's error is mostly that of NH₃ and two alkanes, which it binds too weakly or not at all. In rev-vdW-DF2, 7 differences between them of over 0.2 eV (0.61 on average) were 25% off, and 100% had the right sign. So rev-vdW-DF2 missed our pass mark (0.2 eV and 25%, with differences under 50% off and 85% right in sign). Trends between faces are barely tested. No measured case had a halogen, a precursor or a large ligand, or was on Mo or a compound.", "Against the 7 densest layers seen in vacuum on Ru and Rh, the mean absolute error was 0.10 of a layer (17% of the mean size) in rev-vdW-DF2, 0.14 (23%) in r²SCAN+rVV10, 0.10 (17%) in optB88-vdW and 0.08 (14%) in RPBE. Ours end where one more molecule binds by under 30 kT, partly at assumed temperatures, and Cl's and Br's were 56% and 31% too dense in rev-vdW-DF2, though slow sticking may limit the measured ones. Against 2 measured falls of binding with coverage on Ru, the mean absolute error was 0.18 eV (41% of the mean size) in rev-vdW-DF2, 0.15 (34%) in r²SCAN+rVV10, 0.18 (40%) in optB88-vdW and 0.07 (16%) in RPBE. So rev-vdW-DF2 met our pass mark (20% in the layers, and 0.2 eV and 50% in the falls). No measured case was of a large ligand, or on Mo or a compound.", "For 42 random fragments and faces, a search twice as long from another seed differed by 0.010 eV a copy on average over 216 counts (4% of their mean change with coverage), and 0.24 at worst, where no atom of the slab had moved by over 0.8 Å. Where one had, it was 0.037 eV a copy on average over 69 counts (11% of their mean change with coverage), and 0.23 at worst.", "In 54 random cases with no spin in the narrower cells, VASP's r²SCAN+rVV10 gave the changes in a copy's mean energy with coverage within 0.011 eV of this program's on average (2.4% of their mean size), and 0.05 eV at worst."], "search": "At each count the learned potential PET-MAD began 80 to 96 relaxations, of ordered and random arrangements and of changes to the lowest. Another learned potential also ranked the lowest, with short anneals. DFT relaxed up to 4 of each count, and a lower one may exist.", "reaction": "CO(g) → CO*", "how_to_read": "A further copy's energy is the mean for those added since the row before. Structures have z from the clean slab's highest atom. Only the last listed copy vibrates, with everything else still, and it needn't be a typical one.", "clean_face_in_rev-vdW-DF2": {"sides_Å": [[10.41, 0.0], [-3.47, 9.82]], "repeats_of_its_smallest_cell": 8, "work_function_eV": 5.22, "highest_atoms_Å": "Al 6.94 6.14 -2.25; Al 1.74 6.14 -2.25; Al 5.21 3.68 -2.25; Al 8.68 1.23 -2.25; Al 0.00 3.68 -2.25; Al 3.47 1.23 -2.25; Al 3.47 8.59 -2.25; Al -1.74 8.59 -2.25; Ir 4.34 6.14 -2.33; Ir -0.87 6.14 -2.33; Ir 2.60 3.68 -2.33; Ir 6.08 1.23 -2.33; Ir 7.81 3.68 -2.33; Ir 0.87 1.23 -2.33; Ir 0.87 8.59 -2.33; Ir 6.08 8.59 -2.33; Al 5.21 7.36 0.00; Al 0.00 7.36 0.00; Al 3.47 4.91 0.00; Al 6.94 2.45 0.00; Al -1.73 4.91 0.00; Al 1.74 2.45 0.00; Al 5.21 0.00 0.00; Al 0.00 0.00 0.00; Ir 6.08 4.91 -0.25; Ir 0.87 4.91 -0.25; Ir 4.34 2.45 -0.24; Ir 7.81 0.00 -0.24; Ir -0.87 2.45 -0.24; Ir 2.60 0.00 -0.24; Ir 2.60 7.36 -0.25; Ir -2.60 7.36 -0.25"}, "layers": [{"copies": 1, "per_nm²": 1.0, "each_further_copy_eV": {"rev-vdW-DF2": -2.19, "r²SCAN+rVV10": -2.42, "optB88-vdW": -2.11, "RPBE": -1.85, "range": "0.57 eV, 27% of their mean size (0.31 eV without RPBE)", "signs": "agree"}, "in_rev-vdW-DF2": {"copies_by_their_bonds": {"C to 1 Ir": 1}, "bonds_to_the_slab_Å": {"C–Ir": "1.86"}, "mean_bader_charge_e": -0.19, "work_function_eV": 5.33, "largest_move_of_a_slab_atom_Å": 0.22, "the_last_copy's_wavenumbers_cm-1": "61 63 438 453 482 1996", "structure_Å": "C 4.33 2.46 1.84; O 4.32 2.47 3.00"}}, {"copies": 4, "per_nm²": 3.9, "each_further_copy_eV": {"rev-vdW-DF2": -2.08, "r²SCAN+rVV10": -2.32, "optB88-vdW": -2.01, "RPBE": -1.72, "range": "0.60 eV, 30% of their mean size (0.31 eV without RPBE)", "signs": "agree"}, "mean_of_all_copies_eV": {"rev-vdW-DF2": -2.11, "r²SCAN+rVV10": -2.35, "optB88-vdW": -2.03, "RPBE": -1.75}, "in_rev-vdW-DF2": {"copies_by_their_bonds": {"C to 1 Ir": 4}, "bonds_to_the_slab_Å": {"C–Ir": "1.87"}, "to_the_nearest_other_copy_Å": "3.31", "mean_bader_charge_e": -0.18, "work_function_eV": 5.54, "largest_move_of_a_slab_atom_Å": 0.21, "the_last_copy's_wavenumbers_cm-1": "59 74 437 458 475 1995", "structure_Å": "C 6.09 5.08 1.83; O 6.10 5.16 2.98; C 2.75 7.45 1.83; O 2.82 7.49 2.99; C 4.18 2.38 1.83; O 4.10 2.35 2.98; C 0.83 4.75 1.83; O 0.82 4.68 2.99"}}, {"copies": 6, "per_nm²": 5.9, "each_further_copy_eV": {"rev-vdW-DF2": -1.87, "r²SCAN+rVV10": -2.11, "optB88-vdW": -1.78, "RPBE": -1.47, "range": "0.64 eV, 35% of their mean size (0.33 eV without RPBE)", "signs": "agree"}, "mean_of_all_copies_eV": {"rev-vdW-DF2": -2.03, "r²SCAN+rVV10": -2.27, "optB88-vdW": -1.95, "RPBE": -1.66}, "in_rev-vdW-DF2": {"copies_by_their_bonds": {"C to 1 Ir": 6}, "bonds_to_the_slab_Å": {"C–Ir": "1.87"}, "to_the_nearest_other_copy_Å": "3.21", "mean_bader_charge_e": -0.18, "work_function_eV": 5.51, "largest_move_of_a_slab_atom_Å": 0.22, "the_last_copy's_wavenumbers_cm-1": "54 94 435 471 473 1991", "structure_Å": "C 0.79 4.72 1.83; O 0.73 4.63 2.98; C -0.95 9.63 1.83; O -1.00 9.54 2.98; C 6.16 5.10 1.83; O 6.21 5.19 2.98; C 2.60 7.37 1.83; O 2.60 7.37 2.99; C 4.42 10.01 1.83; O 4.47 10.10 2.98; C 4.34 2.45 1.83; O 4.34 2.45 2.99"}}, {"copies": 8, "per_nm²": 7.8, "each_further_copy_eV": {"rev-vdW-DF2": -1.41, "r²SCAN+rVV10": -1.67, "optB88-vdW": -1.34, "RPBE": -0.91, "range": "0.76 eV, 57% of their mean size (0.33 eV without RPBE)", "signs": "agree"}, "mean_of_all_copies_eV": {"rev-vdW-DF2": -1.87, "r²SCAN+rVV10": -2.12, "optB88-vdW": -1.8, "RPBE": -1.47}, "in_rev-vdW-DF2": {"copies_by_their_bonds": {"C to 1 Ir": 8}, "bonds_to_the_slab_Å": {"C–Ir": "1.88"}, "to_the_nearest_other_copy_Å": "3.01", "mean_bader_charge_e": -0.19, "work_function_eV": 5.22, "largest_move_of_a_slab_atom_Å": 0.21, "the_last_copy's_wavenumbers_cm-1": "45 132 424 459 475 1989", "structure_Å": "C -0.85 9.81 1.84; O -0.84 9.81 3.00; C -2.61 7.37 1.84; O -2.62 7.38 3.00; C 6.09 4.90 1.84; O 6.10 4.90 3.00; C 4.33 2.46 1.84; O 4.32 2.47 3.00; C 2.61 7.36 1.84; O 2.61 7.36 3.00; C 0.85 4.93 1.84; O 0.83 4.94 3.00; C -0.86 2.45 1.84; O -0.86 2.45 3.00; C 7.79 0.02 1.84; O 7.77 0.03 3.00"}}, {"copies": 10, "per_nm²": 9.8, "each_further_copy_eV": {"rev-vdW-DF2": -0.29, "r²SCAN+rVV10": -0.36, "optB88-vdW": -0.33, "RPBE": 0.36, "range": "0.72 eV, 215% of their mean size (0.07 eV without RPBE)", "signs": "differ, but only by RPBE's"}, "mean_of_all_copies_eV": {"rev-vdW-DF2": -1.56, "r²SCAN+rVV10": -1.77, "optB88-vdW": -1.5, "RPBE": -1.11}, "in_rev-vdW-DF2": {"copies_by_their_bonds": {"C to 1 Ir": 8, "C to 1 Al": 2}, "bonds_to_the_slab_Å": {"C–Al": "2.07", "C–Ir": "1.88"}, "to_the_nearest_other_copy_Å": "2.90 to 3.00", "mean_bader_charge_e": -0.22, "work_function_eV": 5.22, "largest_move_of_a_slab_atom_Å": 0.23, "the_last_copy_is_bonded": "C to 1 Ir", "the_last_copy's_wavenumbers_cm-1": "91 125 435 461 470 1967", "structure_Å": "C 5.79 5.06 1.79; O 5.60 5.15 2.93; C 0.02 7.40 2.13; O 0.04 7.43 3.27; C 7.46 7.62 1.78; O 7.25 7.77 2.91; C 4.45 2.38 1.82; O 4.53 2.32 2.97; C 2.36 0.23 1.79; O 2.21 0.38 2.93; C 2.89 7.21 1.79; O 3.08 7.12 2.93; C -1.75 4.90 2.13; O -1.76 4.88 3.27; C 4.23 9.90 1.82; O 4.15 9.96 2.97; C -0.63 2.24 1.79; O -0.49 2.09 2.93; C 1.22 4.66 1.78; O 1.43 4.52 2.91"}}, {"copies": 12, "per_nm²": 11.7, "each_further_copy_eV": {"rev-vdW-DF2": -0.32, "r²SCAN+rVV10": -0.4, "optB88-vdW": -0.35, "RPBE": 0.43, "range": "0.83 eV, 221% of their mean size (0.08 eV without RPBE)", "signs": "differ, but only by RPBE's"}, "mean_of_all_copies_eV": {"rev-vdW-DF2": -1.35, "r²SCAN+rVV10": -1.54, "optB88-vdW": -1.31, "RPBE": -0.85}, "in_rev-vdW-DF2": {"copies_by_their_bonds": {"C to 1 Ir": 8, "C to 1 Al": 4}, "bonds_to_the_slab_Å": {"C–Al": "2.06", "C–Ir": "1.88"}, "to_the_nearest_other_copy_Å": "2.94", "mean_bader_charge_e": -0.25, "work_function_eV": 5.28, "largest_move_of_a_slab_atom_Å": 0.26, "the_last_copy_is_bonded": "C to 1 Al", "the_last_copy's_wavenumbers_cm-1": "115 132 233 344 398 2010", "structure_Å": "C 4.02 2.69 1.76; O 3.84 2.82 2.90; C -1.19 10.05 1.76; O -1.37 10.18 2.90; C -2.93 7.60 1.76; O -3.11 7.72 2.90; C 5.75 5.14 1.76; O 5.57 5.27 2.90; C 4.64 9.61 1.77; O 4.80 9.50 2.91; C 2.90 7.16 1.77; O 3.07 7.04 2.91; C 1.17 4.70 1.77; O 1.34 4.59 2.91; C -0.57 2.25 1.77; O -0.40 2.13 2.91; C 6.93 2.47 2.10; O 6.93 2.48 3.25; C 1.73 9.83 2.10; O 1.72 9.84 3.24; C -0.01 7.38 2.10; O -0.02 7.39 3.24; C 8.67 4.92 2.10; O 8.66 4.93 3.24"}}, {"copies": 13, "per_nm²": 12.7, "each_further_copy_eV": {"rev-vdW-DF2": 1.04, "r²SCAN+rVV10": 0.93, "optB88-vdW": 1.06, "RPBE": 2.06, "range": "1.13 eV, 89% of their mean size (0.13 eV without RPBE)", "signs": "agree"}, "mean_of_all_copies_eV": {"rev-vdW-DF2": -1.17, "r²SCAN+rVV10": -1.35, "optB88-vdW": -1.13, "RPBE": -0.63}, "in_rev-vdW-DF2": {"copies_by_their_bonds": {"C to 1 Ir": 8, "C to 1 Al": 5}, "bonds_to_the_slab_Å": {"C–Al": "2.06 to 2.12", "C–Ir": "1.87 to 1.88"}, "to_the_nearest_other_copy_Å": "2.59 to 2.85", "mean_bader_charge_e": -0.26, "work_function_eV": 5.25, "largest_move_of_a_slab_atom_Å": 0.27, "the_last_copy_is_bonded": "C to 1 Ir", "the_last_copy's_wavenumbers_cm-1": "117 252 437 465 477 1959", "structure_Å": "C 1.19 4.64 1.75; O 1.35 4.48 2.88; C 0.04 7.34 2.07; O 0.08 7.32 3.21; C -0.53 2.22 1.75; O -0.33 2.10 2.88; C 7.82 7.50 1.76; O 7.85 7.61 2.91; C 6.91 2.49 2.07; O 6.88 2.51 3.21; C 5.25 7.43 2.15; O 5.29 7.48 3.28; C 2.69 7.15 1.76; O 2.70 7.00 2.91; C 3.98 2.67 1.75; O 3.77 2.77 2.88; C 2.27 0.24 1.75; O 2.09 0.38 2.88; C 4.47 9.87 1.76; O 4.56 9.94 2.91; C 5.13 0.03 2.08; O 5.06 0.06 3.22; C -1.68 4.84 2.08; O -1.63 4.79 3.22; C 5.85 4.92 1.76; O 5.69 4.88 2.91"}}, {"copies": 14, "per_nm²": 13.7, "each_further_copy_eV": {"rev-vdW-DF2": 0.81, "r²SCAN+rVV10": 0.71, "optB88-vdW": 0.83, "RPBE": 1.85, "range": "1.14 eV, 109% of their mean size (0.12 eV without RPBE)", "signs": "agree"}, "mean_of_all_copies_eV": {"rev-vdW-DF2": -1.03, "r²SCAN+rVV10": -1.2, "optB88-vdW": -0.99, "RPBE": -0.45}, "in_rev-vdW-DF2": {"copies_by_their_bonds": {"C to 1 Ir": 8, "C to 1 Al": 6}, "bonds_to_the_slab_Å": {"C–Al": "2.07 to 2.08", "C–Ir": "1.87 to 1.88"}, "to_the_nearest_other_copy_Å": "2.59 to 2.80", "mean_bader_charge_e": -0.26, "work_function_eV": 5.3, "largest_move_of_a_slab_atom_Å": 0.27, "the_last_copy_is_bonded": "C to 1 Al", "the_last_copy's_wavenumbers_cm-1": "121 217 222 355 426 2021", "structure_Å": "C -2.68 7.40 1.74; O -2.72 7.41 2.90; C 6.17 4.72 1.75; O 6.18 4.58 2.90; C 3.54 4.91 2.07; O 3.58 4.90 3.21; C -0.03 0.06 2.07; O -0.05 0.10 3.21; C -1.69 4.98 2.06; O -1.67 5.01 3.20; C 5.95 -2.22 1.74; O 5.92 -2.05 2.89; C -1.08 2.48 1.75; O -1.22 2.45 2.90; C 4.70 2.22 1.73; O 4.89 2.09 2.87; C -0.07 7.26 2.06; O -0.11 7.21 3.20; C 1.81 2.39 2.07; O 1.87 2.34 3.21; C 2.87 -0.04 1.74; O 3.04 -0.01 2.89; C 0.93 4.85 1.74; O 0.95 4.82 2.90; C 7.47 0.26 1.73; O 7.28 0.40 2.87; C 5.12 7.41 2.07; O 5.05 7.45 3.21"}}, {"copies": 16, "per_nm²": 15.6, "each_further_copy_eV": {"rev-vdW-DF2": 0.82, "r²SCAN+rVV10": 0.72, "optB88-vdW": 0.83, "RPBE": 1.88, "range": "1.16 eV, 109% of their mean size (0.11 eV without RPBE)", "signs": "agree"}, "mean_of_all_copies_eV": {"rev-vdW-DF2": -0.8, "r²SCAN+rVV10": -0.96, "optB88-vdW": -0.76, "RPBE": -0.16}, "in_rev-vdW-DF2": {"copies_by_their_bonds": {"C to 1 Ir": 8, "C to 1 Al": 8}, "bonds_to_the_slab_Å": {"C–Al": "2.07", "C–Ir": "1.87"}, "to_the_nearest_other_copy_Å": "2.62", "mean_bader_charge_e": -0.27, "work_function_eV": 5.32, "largest_move_of_a_slab_atom_Å": 0.1, "the_last_copy_is_bonded": "C to 1 Al", "the_last_copy's_wavenumbers_cm-1": "193 208 247 377 445 2034", "structure_Å": "C -2.59 7.37 1.72; O -2.59 7.38 2.88; C 2.61 7.37 1.72; O 2.62 7.38 2.88; C 6.09 4.92 1.72; O 6.09 4.92 2.88; C 3.48 4.92 2.04; O 3.49 4.92 3.18; C 0.01 0.01 2.04; O 0.02 0.02 3.18; C -1.72 4.92 2.04; O -1.72 4.92 3.18; C 5.22 0.01 2.04; O 5.22 0.01 3.18; C -0.86 2.46 1.72; O -0.85 2.47 2.88; C 4.35 2.46 1.72; O 4.36 2.47 2.88; C 6.95 2.46 2.04; O 6.96 2.47 3.18; C 0.01 7.37 2.04; O 0.02 7.38 3.18; C 1.75 2.47 2.04; O 1.75 2.47 3.18; C 2.61 0.01 1.72; O 2.62 0.01 2.88; C 0.88 4.92 1.72; O 0.88 4.92 2.88; C 7.82 0.01 1.72; O 7.83 0.01 2.88; C 5.22 7.37 2.04; O 5.22 7.38 3.18"}}], "denser_layers": "With 17 copies DFT's relaxations left no such layer: two copies came within bonding distance (1 start). Beyond 12 in the cell further copies are unbound against CO(g) in every method, so those rows are forced packings. A real layer may saturate well before that.", "whether_the_methods_agree_on_further_copies": {"margin_eV": 0.05, "on_each_member's_sign": {"agree": 7, "disagree": 2}, "on_each_pair's_order": {"agree": 34, "disagree": 0, "too_close_to_tell": 2}}, "run_times": ["a search for a fragment's layers with the learned potential PET-MAD (104 atoms): 3,091 s on 16 vCPUs (AMD EPYC).", "anneals by molecular dynamics, and relaxations with a learned potential, and not DFT, 10 runs (66 to 98 atoms): 86 to 161 s each on one shared H100.", "relaxations with a learned potential, and not DFT, 10 runs (66 to 98 atoms): 1 to 6 s each on one shared H100.", "rev-vdW-DF2 relaxation of a slab in our DFT code, 28 runs (64 to 98 atoms): 18 to 427 s each on 16 vCPUs (AMD EPYC, Intel Xeon).", "rev-vdW-DF2 single point on a slab in our DFT code, with a search for lower electronic states, 11 runs (64 to 96 atoms): 18 to 299 s each on 16 vCPUs (AMD EPYC).", "r²SCAN+rVV10 single point on a slab in our DFT code, with a search for lower electronic states, 10 runs (64 to 96 atoms): 67 to 174 s each on 16 vCPUs (AMD EPYC).", "optB88-vdW single point on a slab in our DFT code, with a search for lower electronic states, 10 runs (64 to 96 atoms): 24 to 89 s each on 16 vCPUs (AMD EPYC).", "RPBE single point on a slab in our DFT code, with a search for lower electronic states, 10 runs (64 to 96 atoms): 18 to 54 s each on 16 vCPUs (AMD EPYC).", "rev-vdW-DF2 force constants of an adsorbate by finite differences in our DFT code, 9 runs (66 to 96 atoms): 123 to 288 s each on 16 vCPUs (AMD EPYC, Intel Xeon)."]}